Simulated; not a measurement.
{"film": "amorphous In–Si oxide (In:Si = 14:1)", "defect": "one added H", "series": "Added H atoms in amorphous In–Si oxide (In:Si = 14:1), from site to site", "method": "Plane-wave PAW DFT in our DFT code, at the one k-point (¼, ¼, ¼) and at the film's own fixed lattice. r²SCAN found the structures, with the middle of a smooth cutoff at 330 eV in the searches and then at 540 eV. HSE06, DD-PBE0 and HISS are single points at those structures, at 510 eV. DD-PBE0 has 1/ε∞ = 0.252 of exact exchange, by the film's calculated ε∞, and HISS is a double range-separated hybrid. An even number of electrons was relaxed without spin, and then tested for a lower magnetic state in r²SCAN, but in the hybrids only at saddles with a narrow gap. \"HSE06, relaxed\" is no single point, but has each structure converged again in HSE06. At each charge DFT relaxed starting structures about the site, and for a full shell that stayed there a learned potential proposed more. The lowest form at the site was taken, which needn't be the lowest in the cell. Where hops were searched, it then settled, step by step, into any lower minimum that it reaches with its electrons kept, either over less than 0.2 eV or, if that minimum is no hop away, by a way no higher than its lowest hop. Values are for the settled form unless they say otherwise. H was searched throughout one sphere, of radius 3.5 Å about an O, so its forms lie at different places. At +1 it's a hydroxyl. At −1 it was searched as H⁻ on metal, and separately as a hydroxyl beside two electrons that metals trap within 4.2 Å of the H, and a level takes the lower of those in each method unless it says otherwise. That second search mostly began by drawing two metals together as the O between them made way, or by making room for a lone pair on any Sn, Sb or Ge. It had no learned potential, hops or settling, so how fast its form arises is unknown, and charge 0 wasn't started from it. A formation energy has the Fermi level at the conduction edge, counts O from ½O₂ and H from ½H₂ at rest, and has Kumagai and Oba's correction for a charge's images. A level (q/q′) is the Fermi level at which those charges tie. Levels are counted from the same method's conduction edge in the perfect cell, with its atoms at rest, so a negative one is in the gap and a positive one in the band. That edge is at Γ, from a 2×2×2 mesh. Electrons that spread over more than a quarter of the atoms are the band's, and give no value. Atoms' shares and charges, lengths and harmonic wavenumbers are r²SCAN's. A free energy adds the ideal gas and three modes for each atom that comes or goes, and no other change in the film's vibrations or edges. To see whether the glass itself had relaxed, each full shell's form was undone, with any missing O put back in the best of up to 25 holes. A form one hop away wasn't, and may include such a gain. It's the end of one of the lowest few hops, and others may end lower. A metal counts as bonded to O and to H within 2.65 and 2.45 Å for In and 2.15 and 1.95 Å for Si. A bond to O is broken or made if it passes that by 0.15 Å on both sides. Coordinates are in Å from the O, the vacant site, the H or the middle of two H.", "film's_making": "The film is modelled by 6 cubic and periodic cells of 152 atoms, with no surface and no hydrogen of their own. They're fully oxidised (In at +3, Si at +4), so no cation dopes them, and they have no carriers. A learned potential cooled each from a melt, at 30 K/ps from 1,900 to 700 K, at no pressure. Its cations began mixed at random, and cells so small can't show whether they would separate. 1 more of this film's cells was dropped for beginning to crystallise. r²SCAN relaxed the cells to zero pressure, though a cube keeps a shear stress, mostly of 1 to 2 GPa, and aged them: it put a vacancy (neutral, and +2) or a proton at each O, or a hydride beside each metal atom, relaxed, undid that and relaxed again, and kept forms that were over 0.04 eV lower with no O–O or metal–metal bond. A wider search can still find lower ones. A sputtered or ALD film isn't made so, and its structure may differ.", "known_errors": "A random sample of defects was repeated, across some tens of amorphous oxides of In or Sn with various other cations. At the same structures, 34 r²SCAN levels differed in VASP by 0.03 eV, and 70 formation energies by 0.05 (root mean squares; 2 and 4% of the gap). From each method's conduction edge, 136 levels lay on average 0.53 eV higher in r²SCAN than in the RPA with G₀W₀'s edge, and 0.38 higher in HSE06 (20 and 14% of G₀W₀'s gap). DD-PBE0's and HISS's differed from the RPA's by 2 and 4% of it (root mean squares), though their gaps are 19 and 23% wider. None of those was a one-electron level, or that of a hydroxyl's own search. At 16 sites in ten oxides with other cations than In, Ga and Zn, about 50% more starts were added to r²SCAN's search for a hydroxyl at −1. Fourteen kept their energy within 0.05 eV. One came out 0.09 eV higher, and one 0.74 lower, which lowers its level by about a third of r²SCAN's gap. The following tests are of the same methods in amorphous In–Ga–Zn oxides. At 34 sites r²SCAN's search was repeated with twice the effort and another seed. Of their 60 forms, 49 kept their energy within 0.05 eV. Seven came out lower, by up to 0.4 eV (about 30% of r²SCAN's gap), and four higher, by up to 0.75. Forms in five compositions were relaxed again in cells eight times as large, in r²SCAN at the lower cutoff and with no new search. Some bare vacancies then gave their electrons to the band, and fell by 0.4 to 1.5 eV (30% of r²SCAN's gap or more), so the small cell can hold forms that a film wouldn't. They were all three neutral ones whose filled level lay within 0.3 eV of the conduction edge, three of 13 from there to 0.7, and seven of nine at +1 within 0.6, but none of 13 deeper forms. With electrons kept at the defect, 39 levels moved by 0.05 eV (root mean square; 4% of that gap), and 81 formation energies by 0.06, but 20 others, in which more than five atoms move over 0.5 Å, by 0.18 (15%). Those tests were made before the hydroxyl was searched at −1. With about twice the starts its energy stayed within 0.05 eV at 17 of 24 sites, fell at six, by up to 0.3 eV (about 25% of r²SCAN's gap), and rose at one, by 0.4. A site then also starts from the whole cell's other minima, which lowered about one in eight, by a median of 0.3 eV and up to 1.2. Others may be missed by as much. In cells eight times as large, 20 forms with two electrons trapped beside one H were relaxed again too. Five of the nine whose filled level lay over r²SCAN's conduction edge or within 0.3 eV of it gave them to the band, but none of 11 deeper ones. With their electrons kept, their levels moved by 0.05 eV (root mean square; 3% of r²SCAN's gap). With the hydroxyl, 13 r²SCAN levels differed in VASP by 0.02 eV (2% of the gap), and 11 lay on average 0.57 eV over the RPA's, HSE06's 0.36 over, DD-PBE0's 0.04 under and HISS's 0.06 over (19, 12, 1 and 2% of G₀W₀'s gap). The correction for images puts its whole charge at the H, which by a model of two point charges lowers its level by about 0.02 eV.", "lab_check": "Nothing that this method gives for defects in this film has been checked against measurements. Against six measured amorphous oxides with Sn or Mg, HSE06's gaps were on average 31% too narrow, and HISS's and DD-PBE0's 12 and 15% off (root mean squares). What follows is of the same method in oxides of In, Ga and Zn alone. We found no measured thermodynamic level or formation energy of this defect in an amorphous film, so those and their trends with composition are unchecked. r²SCAN and HSE06 make H a shallow donor in crystalline ZnO, In₂O₃ and β-Ga₂O₃, as H or muonium is observed to be, while DD-PBE0 and HISS put its (+1/−1) level 0.3 eV under β-Ga₂O₃'s conduction edge. In dense amorphous InGaZnO₄ each method makes the lowest H⁺ stabler than the lowest H⁻ up to the conduction edge, in all eight cells, and in HSE06 no neutral atom was stable at any of 58 sites, as measured carriers and muons imply. A hydroxyl beside two trapped electrons, which was searched after that check, is stabler than the cell's lowest H⁺ at the edge in one of them in DD-PBE0 and HISS, and in none in r²SCAN or HSE06. With no bar set, H⁻'s filled level there (at the 50 or so sites where it stood out from the valence band) was on average 27% shallower in HSE06 than a measured state that grows with H but may be OH's, and 3 to 6% deeper in HISS and DD-PBE0. Five of hydrogen's harmonic wavenumbers in crystalline ZnO and In₂O₃ were 5.3% from measured ones in r²SCAN (root mean square, with the stretches' anharmonicity taken out), which just misses our bar of 5%. HSE06's gap of amorphous InGaZnO₄ is 21% under measured ones, and DD-PBE0's and HISS's are 8 to 9% over.", "cell": {"atoms": "In56 Si4 O92", "side_Å": 12.58, "film's_density_g/cm³": 6.66}, "site": "cell 6, site 94, an O that was chosen at random, apart from its cell's others", "cell's_gap_eV": {"r²SCAN": 0.95, "HSE06": 1.94, "DD-PBE0": 2.65, "HISS": 2.92, "HSE06, relaxed": 2.03}, "calculated_static_permittivity_in_the_correction": 15.2, "those_methods_agree_on_it": true, "notes": ["In the second form at −1, in r²SCAN, the highest filled level lies over the conduction edge or within 0.3 eV of it, so in a larger cell the band may take its electrons.", "The second search at −1 passed over 1 of its lowest minima, as undoing such a one left the glass itself lower."], "note_on_the_runs": "A run of rough relaxations has up to four, with the time of all and the steps of the longest.", "run_times": ["rough r²SCAN relaxations of a search, in our DFT code, 58 runs (152 to 153 atoms): 81 to 2,152 s each on 4 vCPUs (AMD EPYC, Intel Xeon).", "relaxations with a learned potential, and not DFT, 2 runs (153 atoms): 6 s each on one shared H100.", "r²SCAN relaxation and single point, in our DFT code, 4 runs (152 to 153 atoms): 158 to 477 s each on 8 vCPUs (AMD EPYC, Intel Xeon).", "single points in HSE06, DD-PBE0, HISS, with the search for lower states, in our DFT code, 4 runs (152 to 153 atoms): 40 to 48 s each on one H100.", "HSE06 relaxation and single point, in our DFT code, 4 runs (152 to 153 atoms): 22 to 27 s each on one H100.", "r²SCAN force constants by finite differences, in our DFT code, 3 runs (153 atoms): 374 to 1,076 s each on 8 vCPUs (AMD EPYC, Intel Xeon).", "the molecule H₂ in each method, in our DFT code (2 atoms): 55 s on one H200.", "single points in r²SCAN, HSE06, DD-PBE0, HISS, with the search for lower states, in our DFT code (152 atoms): 105 s on one H100.", "single points in HSE06, with the search for lower states, in our DFT code (152 atoms): 44 s on one H100."]}